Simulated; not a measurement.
{"property": "how strain changes a point defect's energies", "host": "rock-salt ZrN", "formula": "ZrN", "defect": "C on a site of N", "symbol": "C_N", "method": "Plane-wave PAW DFT, in a supercell of 128 sites with 6×6×6 k-points, Methfessel–Paxton smearing of 0.2 eV and the defect's own symmetry, at 0 K and without vibrations, dispersion or spin–orbit coupling. It started on that site and was rattled and relaxed, and no other site was searched. PBEsol relaxed the atoms to 0.005 eV/Å without strain, and to 0.01 at each strain of the series. r²SCAN and RPBE each moved the atoms again, without strain. Each method has its own lattice and elastic constants, and its cutoff's middle is 510 eV in PBEsol, 570 eV in r²SCAN and 510 eV in RPBE. Each relaxed cell was searched for lower electronic states of that symmetry. A strained one starts from the unstrained structure and magnetic order, so another form may come lower under strain. Dipoles come from the stress less the perfect supercell's, averaged over the defect's own symmetry.", "known_error": "On about 4×4×4 k-points the main method (PBEsol, or RPBE in Fe, Co and Ni) missed 63 measured volumes of solutes and vacancies in elemental metals by just over 25% of their mean size on average, with every clear sign right, which narrowly fails a mark that was set beforehand. It was worst in iron and for both vacancies that were checked, whose contractions came out about twice the measured ones. No compound was checked. The series' departures from straight lines depend on the k-mesh, and are unsure.", "definitions": "Strain and stress are positive in tension. The conventional cell's a lies along x and its b in the plane of x and y, and tensors are listed as xx, yy, zz, yz, xz and xy. The elastic dipole is minus the formation energy's slope in the strain, with the atoms' chemical potentials fixed. The relaxation volume is that energy's slope in the pressure, where 1 Å³ is 6.24 meV/GPa. It's the crystal's change of volume at a fixed number of sites. An atom's listed neighbours are only its nearest, and may leave out bonds that are over about a tenth longer. Under biaxial strain the crystal is a film on the named plane with a free face, and under uniaxial stress a bar along the named direction with free sides, both by linear elasticity.", "notes": [], "host_crystal": {"space_group": "Fm-3m", "a_b_c_Å": {"PBEsol": [4.552, 4.552, 4.552], "r²SCAN": [4.586, 4.586, 4.586], "RPBE": [4.619, 4.619, 4.619]}, "volume_per_atom_Å3": {"PBEsol": 11.79, "r²SCAN": 12.06, "RPBE": 12.32}, "bulk_modulus_GPa": {"PBEsol": 269, "r²SCAN": 262, "RPBE": 237}, "elastic_constants_in_PBEsol_GPa": {"C11": 582, "C12": 112, "C44": 124}}, "structure_in_PBEsol": {"point_group_within_0.04_Å": "m-3m", "in_words": "One C has 6 Zr at 2.27 Å, and lies on a site of N, which in the perfect crystal has 6 neighbours at a mean 2.28 Å.", "nearest_atoms_Å": ["C 0.00 0.00 0.00", "Zr -2.27 0.00 0.00", "Zr 0.00 0.00 -2.27", "Zr 0.00 2.27 0.00", "Zr 0.00 -2.27 0.00", "Zr 0.00 0.00 2.27", "Zr 2.27 0.00 0.00"]}, "Bader_charges_and_volumes_in_PBEsol": "C -2.04 e and 13.0 Å³; the perfect host's N -1.87 e and 12.0 Å³; the perfect host's Zr +1.87 e and 11.6 Å³", "elastic_dipole_eV": {"PBEsol": [3.3, 3.3, 3.3, 0.0, 0.0, 0.0], "r²SCAN": [3.4, 3.4, 3.4, 0.0, 0.0, 0.0], "RPBE": [2.9, 2.9, 2.9, 0.0, 0.0, 0.0]}, "relaxation_volume_Å3": {"PBEsol": 2.0, "r²SCAN": 2.1, "RPBE": 2.0}, "slopes_of_the_formation_energy": {"meV_per_%_of_biaxial_strain": {"(0 0 1)": {"PBEsol": -53, "r²SCAN": -54, "RPBE": -46}}, "meV_per_%_of_strain_under_uniaxial_stress": {"[1 0 0]": {"PBEsol": -22, "r²SCAN": -22, "RPBE": -19}}}, "agreement_of_the_methods": "Each of the defect's volumes and slopes has 3 methods. Of the 3 that aren't close to zero, they agree on every sign, and their range is a median 15% of the largest size.", "series_in_PBEsol": {"hydrostatic_pressure": {"volume_change_%": [-1.5, 0.0, 1.5], "pressure_GPa": [4.17, 0.0, -3.89], "defect": {"change_in_formation_energy_meV": [50, 0, -48], "mean_distance_from_C_to_its_6_nearest_Zr_Å": [2.258, 2.269, 2.279]}}, "biaxial_strain_on_(0 0 1)": {"strain_%": [-2.0, -1.0, 0.0, 1.0, 2.0], "stress_GPa": [-14.84, -6.95, 0.0, 6.1, 11.43], "volume_change_per_unit_strain": 1.61, "defect": {"change_in_formation_energy_meV": [112, 54, 0, -52, -102], "mean_distance_from_C_to_its_6_nearest_Zr_Å": [2.246, 2.257, 2.269, 2.279, 2.29]}}, "uniaxial_stress_along_[1 0 0]": {"strain_%": [-1.0, 0.0, 1.0], "stress_GPa": [-5.77, 0.0, 5.15], "volume_change_per_unit_strain": 0.68, "defect": {"change_in_formation_energy_meV": [22, 0, -22], "mean_distance_from_C_to_its_6_nearest_Zr_Å": [2.264, 2.269, 2.273]}}}, "run_times": ["PBEsol relaxation, in the DFT code (128 atoms): 71 s on 32 vCPUs (AMD EPYC 9755).", "PBEsol relaxation and search for lower states of the perfect supercell, in the DFT code (128 atoms): 114 s on 32 vCPUs (Intel Xeon).", "PBEsol relaxation and search for lower states, in the DFT code (128 atoms): 440 s on 32 vCPUs (AMD EPYC 9755).", "PBEsol relaxations and searches for lower states under strain of the perfect supercell, in the DFT code, 3 runs (128 atoms): 236 to 870 s each on 32 vCPUs (AMD EPYC, Intel Xeon).", "PBEsol relaxations and searches for lower states under strain, in the DFT code, 3 runs (128 atoms): 743 to 972 s each on 32 vCPUs (AMD EPYC, AMD EPYC 9755, Intel Xeon).", "r²SCAN relaxation and search for lower states of the perfect supercell, in the DFT code (128 atoms): 167 s on 32 vCPUs (Intel Xeon).", "r²SCAN relaxation and search for lower states, in the DFT code (128 atoms): 952 s on 32 vCPUs (AMD EPYC 9755).", "RPBE relaxation and search for lower states of the perfect supercell, in the DFT code (128 atoms): 165 s on 32 vCPUs (Intel Xeon).", "RPBE relaxation and search for lower states, in the DFT code (128 atoms): 365 s on 32 vCPUs (Intel Xeon)."]}